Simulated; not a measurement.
{"formula": "BiGa2Al(BO3)4", "space_group": "C2", "property": "Raman spectrum", "method": {"name": "harmonic modes at Γ, from force constants, Born charges and Raman tensors by perturbation theory in r²SCAN, with Placzek's formula for a powder's areas at 532 nm and 300 K, off resonance", "program": "The DFT code, with our own scripts for the modes, their symmetries and their areas", "known_error": "In our tests on 40 insulators, half of 110 measured Raman lines were met within 1.4%, and nine in ten within 7%; the line of largest area was the one that is measured strongest in 8 of 10 crystals (whose spectra we took from memory), and no efficiency was set against a measured one."}, "notes": ["Strongest means of largest area. Widths aren't calculated, and a narrow line may stand taller.", "Only a few kinds of bond are examined in naming a mode's motion, so it may also stretch others.", "The vibrations are calculated without spin–orbit coupling, which can shift them with such heavy atoms.", "Stability away from Γ wasn't calculated.", "The remaining notes are on the crystal's structure and ground state.", "With spin–orbit coupling a gap in r²SCAN is usually too narrow, so it needn't be nearer the real one than the gap without."], "values": {"lines_allowed_by_symmetry": 57, "strongest_line_cm-1": 643, "strongest_line_percent_of_area": 19, "strongest_line_efficiency_1e-9_per_cm_per_sr": 17, "total_efficiency_1e-9_per_cm_per_sr": 94, "lines": [{"frequency_cm-1": 57, "symmetry": "B", "area_percent_of_strongest": 2, "kinetic_energy_and_motion": "Bi 42%, O 39%"}, {"frequency_cm-1": 88, "symmetry": "B", "area_percent_of_strongest": 4, "kinetic_energy_and_motion": "Bi 56%, O 20%, Ga 19%"}, {"frequency_cm-1": 93, "symmetry": "A", "area_percent_of_strongest": 7, "kinetic_energy_and_motion": "Bi 56%, O 22%, Ga 15%"}, {"frequency_cm-1": 142, "symmetry": "B", "area_percent_of_strongest": 1, "kinetic_energy_and_motion": "O 61%, Bi 20%"}, {"frequency_cm-1": 171, "symmetry": "B", "area_percent_of_strongest": 1, "kinetic_energy_and_motion": "O 50%, Ga 38%"}, {"frequency_cm-1": 173, "symmetry": "A", "area_percent_of_strongest": 4, "kinetic_energy_and_motion": "Ga 71%, O 20%"}, {"frequency_cm-1": 188, "symmetry": "B", "area_percent_of_strongest": 4, "kinetic_energy_and_motion": "O 54%, Ga 41%"}, {"frequency_cm-1": 203, "symmetry": "B", "area_percent_of_strongest": 3, "kinetic_energy_and_motion": "O 83%; turns BO₃ groups"}, {"frequency_cm-1": 207, "symmetry": "A", "area_percent_of_strongest": 6, "kinetic_energy_and_motion": "O 50%, Ga 31%"}, {"frequency_cm-1": 213, "symmetry": "A", "area_percent_of_strongest": 4, "kinetic_energy_and_motion": "O 75%, Ga 19%; turns BO₃ groups"}, {"frequency_cm-1": 220, "symmetry": "B", "area_percent_of_strongest": 4, "kinetic_energy_and_motion": "O 68%, Ga 18%"}, {"frequency_cm-1": 230, "symmetry": "A", "area_percent_of_strongest": 7, "kinetic_energy_and_motion": "Ga 45%, O 43%"}, {"frequency_cm-1": 238, "symmetry": "B", "area_percent_of_strongest": 10, "kinetic_energy_and_motion": "O 69%"}, {"frequency_cm-1": 263, "symmetry": "A", "area_percent_of_strongest": 17, "kinetic_energy_and_motion": "O 69%, Ga 24%"}, {"frequency_cm-1": 265, "symmetry": "B", "area_percent_of_strongest": 5, "kinetic_energy_and_motion": "O 78%"}, {"frequency_cm-1": 280, "symmetry": "B", "area_percent_of_strongest": 3, "kinetic_energy_and_motion": "O 59%, Ga 31%"}, {"frequency_cm-1": 291, "symmetry": "B", "area_percent_of_strongest": 8, "kinetic_energy_and_motion": "O 82%; turns BO₃ groups"}, {"frequency_cm-1": 294, "symmetry": "A", "area_percent_of_strongest": 5, "kinetic_energy_and_motion": "O 78%, Ga 18%"}, {"frequency_cm-1": 322, "symmetry": "A", "area_percent_of_strongest": 8, "kinetic_energy_and_motion": "O 83%"}, {"frequency_cm-1": 338, "symmetry": "B", "area_percent_of_strongest": 4, "kinetic_energy_and_motion": "O 66%, Al 27%"}, {"frequency_cm-1": 356, "symmetry": "A", "area_percent_of_strongest": 13, "kinetic_energy_and_motion": "O 74%"}, {"frequency_cm-1": 357, "symmetry": "B", "area_percent_of_strongest": 12, "kinetic_energy_and_motion": "O 59%, Al 28%"}, {"frequency_cm-1": 375, "symmetry": "B", "area_percent_of_strongest": 4, "kinetic_energy_and_motion": "O 87%"}, {"frequency_cm-1": 393, "symmetry": "A", "area_percent_of_strongest": 4, "kinetic_energy_and_motion": "O 85%; turns BO₃ groups"}, {"frequency_cm-1": 401, "symmetry": "A", "area_percent_of_strongest": 2, "kinetic_energy_and_motion": "O 71%, Ga 17%; stretches Ga–O"}, {"frequency_cm-1": 410, "symmetry": "B", "area_percent_of_strongest": 1, "kinetic_energy_and_motion": "O 73%; turns BO₃ groups"}, {"frequency_cm-1": 420, "symmetry": "B", "area_percent_of_strongest": 3, "kinetic_energy_and_motion": "O 62%, Al 15%; stretches Ga–O"}, {"frequency_cm-1": 431, "symmetry": "B", "area_percent_of_strongest": 3, "kinetic_energy_and_motion": "O 59%, Al 17%, B 15%; stretches Ga–O"}, {"frequency_cm-1": 437, "symmetry": "A", "area_percent_of_strongest": 7, "kinetic_energy_and_motion": "O 60%, Al 26%; stretches Al–O and Ga–O"}, {"frequency_cm-1": 443, "symmetry": "B", "area_percent_of_strongest": 2, "kinetic_energy_and_motion": "O 62%, Al 22%; stretches Al–O"}, {"frequency_cm-1": 474, "symmetry": "A", "area_percent_of_strongest": 20, "kinetic_energy_and_motion": "O 79%; stretches Ga–O"}, {"frequency_cm-1": 485, "symmetry": "B", "area_percent_of_strongest": 4, "kinetic_energy_and_motion": "O 64%, Al 28%; stretches Al–O"}, {"frequency_cm-1": 511, "symmetry": "A", "area_percent_of_strongest": 24, "kinetic_energy_and_motion": "O 67%, Al 18%; stretches Al–O and Ga–O"}, {"frequency_cm-1": 589, "symmetry": "B", "area_percent_of_strongest": 4, "kinetic_energy_and_motion": "O 86%; bends BO₃ groups"}, {"frequency_cm-1": 593, "symmetry": "A", "area_percent_of_strongest": 6, "kinetic_energy_and_motion": "O 89%; bends BO₃ groups"}, {"frequency_cm-1": 642, "symmetry": "B", "area_percent_of_strongest": 4, "kinetic_energy_and_motion": "O 85%; bends BO₃ groups"}, {"frequency_cm-1": 643, "symmetry": "A", "area_percent_of_strongest": 100, "kinetic_energy_and_motion": "O 93%; bends BO₃ groups"}, {"frequency_cm-1": 648, "symmetry": "B", "area_percent_of_strongest": 4, "kinetic_energy_and_motion": "O 85%; bends BO₃ groups"}, {"frequency_cm-1": 650, "symmetry": "A", "area_percent_of_strongest": 47, "kinetic_energy_and_motion": "O 85%; bends BO₃ groups"}, {"frequency_cm-1": 680, "symmetry": "B", "area_percent_of_strongest": 2, "kinetic_energy_and_motion": "B 69%, O 30%; bends BO₃ groups"}, {"frequency_cm-1": 680, "symmetry": "A", "area_percent_of_strongest": 10, "kinetic_energy_and_motion": "O 79%, B 20%; bends BO₃ groups"}, {"frequency_cm-1": 683, "symmetry": "B", "area_percent_of_strongest": 2, "kinetic_energy_and_motion": "O 75%, B 24%; bends BO₃ groups"}, {"frequency_cm-1": 736, "symmetry": "B", "area_percent_of_strongest": 13, "kinetic_energy_and_motion": "B 58%, O 41%; bends BO₃ groups"}, {"frequency_cm-1": 737, "symmetry": "A", "area_percent_of_strongest": 13, "kinetic_energy_and_motion": "B 60%, O 39%; bends BO₃ groups"}, {"frequency_cm-1": 763, "symmetry": "B", "area_percent_of_strongest": "<1", "kinetic_energy_and_motion": "B 69%, O 30%; bends BO₃ groups"}, {"frequency_cm-1": 950, "symmetry": "A", "area_percent_of_strongest": "<1", "kinetic_energy_and_motion": "O 99%; stretches B–O symmetrically"}, {"frequency_cm-1": 972, "symmetry": "B", "area_percent_of_strongest": 2, "kinetic_energy_and_motion": "O 98%; stretches B–O symmetrically"}, {"frequency_cm-1": 984, "symmetry": "A", "area_percent_of_strongest": 5, "kinetic_energy_and_motion": "O 99%; stretches B–O symmetrically"}, {"frequency_cm-1": 1009, "symmetry": "A", "area_percent_of_strongest": 22, "kinetic_energy_and_motion": "O 99%; stretches B–O symmetrically"}, {"frequency_cm-1": 1223, "symmetry": "B", "area_percent_of_strongest": 2, "kinetic_energy_and_motion": "B 74%, O 25%; stretches B–O antisymmetrically"}, {"frequency_cm-1": 1226, "symmetry": "A", "area_percent_of_strongest": 2, "kinetic_energy_and_motion": "B 74%, O 26%; stretches B–O antisymmetrically"}, {"frequency_cm-1": 1254, "symmetry": "B", "area_percent_of_strongest": 12, "kinetic_energy_and_motion": "B 69%, O 30%; stretches B–O antisymmetrically"}, {"frequency_cm-1": 1263, "symmetry": "A", "area_percent_of_strongest": 10, "kinetic_energy_and_motion": "B 70%, O 30%; stretches B–O antisymmetrically"}, {"frequency_cm-1": 1283, "symmetry": "A", "area_percent_of_strongest": 9, "kinetic_energy_and_motion": "B 71%, O 29%; stretches B–O antisymmetrically"}, {"frequency_cm-1": 1295, "symmetry": "B", "area_percent_of_strongest": 5, "kinetic_energy_and_motion": "B 72%, O 27%; stretches B–O antisymmetrically"}, {"frequency_cm-1": 1314, "symmetry": "A", "area_percent_of_strongest": 27, "kinetic_energy_and_motion": "B 72%, O 28%; stretches B–O antisymmetrically"}, {"frequency_cm-1": 1335, "symmetry": "B", "area_percent_of_strongest": 26, "kinetic_energy_and_motion": "B 72%, O 28%; stretches B–O antisymmetrically"}], "optical_modes_by_where_symmetry_allows_them": {"Raman and infrared": "26A + 31B"}, "mean_electronic_permittivity": 3.63}, "structure": {"cell": {"a": 7.351, "b": 9.45, "c": 6.007, "beta": 113.42}, "sites": [["Bi", "2a", 0, -0.0005, 0], ["Ga", "4c", 0.2248, 0.2219, 0.5557], ["Al", "2a", 0, 0.554, 0], ["B", "2b", 0, 0.4998, 0.5], ["B", "2b", 0, 0.9442, 0.5], ["B", "4c", 0.222, 0.2776, 0.0556], ["O", "2b", 0, 0.0896, 0.5], ["O", "2b", 0, 0.3535, 0.5], ["O", "4c", 0.0672, 0.5717, 0.3461], ["O", "4c", 0.0919, 0.8763, 0.3731], ["O", "4c", 0.1719, 0.2013, 0.2169], ["O", "4c", 0.1975, 0.421, 0.0286], ["O", "4c", 0.1999, 0.7031, 0.0842]], "relaxed_in": "r²SCAN", "starting_structure": "a calculated one from the Materials Project"}, "ground_state": {"method": "r²SCAN", "program": "dft", "energy_above_hull_meV_per_atom": 8, "magnetic_order": "none"}, "notes_on_the_results": {"notes": ["In the vibration at 643 cm⁻¹, with the largest move of an atom taken as 0.1 Å, the first-order changes of length include −0.01 to +0.02 Å for B–O (1.36 to 1.39 Å long, and changing most at 1.36), −0.03 to +0.04 Å for Al–O (1.88 to 1.95 Å long, and changing most at 1.95), 0.00 to +0.04 Å for Ga–O (1.92 to 2.02 Å long, and changing most at 1.99) and −0.09 to −0.06 Å for Bi–O (2.37 to 2.41 Å long, and changing most at 2.37).", "For the three strongest lines, the sites with at least 15% of the kinetic energy are: O4 (37%), O6 (19%) and O5 (18%) in the A line at 643 cm⁻¹; O3 (39%) and O2 (17%) in the A line at 650 cm⁻¹; B3 (68%) in the A line at 1314 cm⁻¹. An element's sites are numbered in the structure's order.", "Polar modes are given at their transverse frequencies, with only the Raman area that is scattered within about 15 cm⁻¹ of those. Their longitudinal and oblique waves scatter at other frequencies, up to 1441 cm⁻¹, and are left out of the lines, the total and the shares.", "The remaining notes are on the crystal's structure and ground state.", "Without spin–orbit coupling, a wide gap in r²SCAN of an oxide of Bi is typically within about 10% of the measured edge of absorption."]}, "run_times": {"this_property": ["r²SCAN DFPT Γ-point phonons, permittivity and Born charges with their ground state (20 atoms, 45 k-points, further k-points of its own for the field's response): 74 s on 16 vCPUs (Intel Xeon).", "r²SCAN DFPT Raman tensors and χ⁽²⁾ with their ground state (20 atoms, 3×3×3 k-mesh, further k-points of its own for the field's response): 74 s on 16 vCPUs (Intel Xeon).", "Together these used 39 vCPU-minutes."]}}